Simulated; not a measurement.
{"material": "amorphous Ag₁₉Se₈₁", "family": "infrared chalcogenide glasses", "design": {"base": "Se", "second": "Ag", "second_percent": 19, "third": null, "third_percent": 0, "fourth": null, "fourth_percent": 0}, "nominal_atomic_percent": {"Ag": 19.0, "Se": 81.0}, "method": "One cell of this glass, which learned potentials quenched from the melt and DFT then relaxed. One cell's values scatter about the glass's. The melts were cooled under a load, which was chosen to bring six trial glasses near their measured densities. So fast a quench leaves more disorder than a real glass has, and the composition may really crystallise or unmix. VASP then calculated the cells in r²SCAN+rVV10 at one k-point, without spin. A learned potential proposes how the ions follow a strain or a field, and directions in which it slides are pinned. That can leave one cell's modulus a fifth too high. The moduli are Voigt's averages, an upper bound. Neighbours are counted within 0.4 Å of the sum of their covalent radii but not across four-membered rings, and their means are over the atoms. The mean bond length averages each kind of bond's median. The formation energy is from the elements' crystals and molecules, with no correction. The electrons' responses are plain r²SCAN's. The spectrum is of independent electrons on a finer mesh, with the empty bands raised by HSE06's shift. Tauc's line is fitted where α is 100,000 to 400,000 per cm. The index is at 1550 nm, from that spectrum alone. The index leaves out the defects' absorption, below the Tauc gap or under 0.25 eV in r²SCAN. A nearly gapless cell's index can be a fifth from the others'.", "check_against_measurements": {"summary": "Against measurements on chalcogenide films and glasses, this method's mean error, and its root-mean-square error in a change, were: density 3% low and 4% (32 cases, and 1 with no value); Young's modulus 14% low and 20% (32 cases); index 7% high and 11% (18 cases); dielectric constant κ 4% high and 24% (8 cases, and 2 with no value); Tauc gap 22% low and 29% (27 cases). Over amorphous materials of all sorts, they were 1% high and 2% for 50 bond lengths, and 1% high and 13% for 53 coordination numbers. Between like materials the Tauc gap did no better than predicting no change. There were too few cases to judge dielectric constant κ. No formation energy or thermal conductivity was compared.", "properties": {"density": {"bar": "met", "least_change_taken_as_resolved": "10%"}, "Young's modulus": {"bar": "missed, with an error in a change of 20%, against a bar of 13% and 44% for predicting no change", "least_change_taken_as_resolved": "22%"}, "refractive index": {"bar": "missed, with an error in a change of 11%, against a bar of 3.5% and 22% for predicting no change", "least_change_taken_as_resolved": "13%"}, "mean bond length": {"bar": "missed, with an error in a change of 2.7% among films, against a bar of 2% and 22% for predicting no change", "least_change_taken_as_resolved": "4%"}, "mean coordination number": {"bar": "missed, with an error in a change of 13% (15% among films), against a bar of 10% and 69% for predicting no change", "least_change_taken_as_resolved": "17%"}}, "failed": {"Tauc gap, between like materials": "an error in a change of 29%, against a bar of 9% and 24% for predicting no change"}}, "atoms_in_the_cell": {"Ag": 18, "Se": 79}, "density_g_per_cm3": 5.336, "youngs_modulus_gpa": 22.471, "mean_coordination": 3.052, "mean_bond_length_angstrom": 2.553, "formation_energy_ev_per_atom": 0.071, "bulk_modulus_gpa": 22.076, "shear_modulus_gpa": 8.446, "failures": [], "structure_from_the_learned_potential": {"cubic_cell_side_angstrom": 13.576, "positions_angstrom": {"Ag": [[6.486, 12.512, 6.824], [6.543, 10.923, 11.322], [5.515, 5.251, 8.073], [2.749, 1.599, 13.37], [0.258, 3.234, 12.416], [8.063, 8.053, 6.872], [9.809, 10.231, 9.902], [4.899, 10.185, 5.753], [10.939, 3.787, 12.905], [5.937, 6.311, 13.004], [3.176, 11.826, 3.496], [13.393, 12.096, 6.471], [8.226, 7.524, 10.758], [6.82, 11.92, 2.053], [0.176, 2.865, 9.306], [6.987, 3.987, 0.836], [0.539, 8.524, 6.876], [10.525, 12.992, 13.49]], "Se": [[4.022, 12.684, 13.394], [2.46, 11.062, 6.228], [2.236, 9.7, 12.295], [1.93, 1.311, 10.823], [10.646, 7.759, 9.842], [7.635, 4.731, 4.815], [0.497, 8.202, 9.439], [13.033, 7.237, 13.568], [12.658, 10.087, 3.284], [5.531, 5.148, 2.7], [12.339, 0.25, 11.719], [7.128, 8.39, 0.792], [5.772, 10.287, 0.234], [8.336, 0.477, 12.316], [10.989, 5.653, 6.768], [13.125, 5.888, 5.857], [3.616, 2.222, 9.603], [9.194, 8.653, 13.083], [11.618, 2.258, 10.682], [12.276, 9.906, 5.608], [2.338, 4.773, 0.587], [1.879, 9.974, 9.921], [0.568, 1.807, 3.017], [1.44, 5.07, 8.747], [10.523, 0.254, 7.745], [5.688, 8.21, 11.16], [9.025, 10.895, 12.429], [6.083, 9.388, 7.946], [8.553, 9.71, 4.702], [6.412, 2.723, 8.127], [3.998, 3.496, 3.509], [1.903, 8.823, 3.886], [8.514, 5.019, 12.561], [5.069, 2.815, 12.941], [12.994, 6.503, 3.524], [3.89, 6.418, 1.325], [10.618, 1.943, 1.158], [9.007, 13.322, 4.013], [12.29, 12.354, 2.962], [0.649, 0.816, 7.432], [3.399, 1.107, 6.518], [12.628, 5.596, 11.968], [9.644, 2.195, 6.512], [7.965, 5.549, 8.966], [0.917, 13.227, 3.886], [9.885, 5.732, 1.847], [12.321, 9.094, 12.232], [0.326, 1.3, 0.708], [8.272, 3.834, 10.539], [3.73, 12.575, 7.535], [7.044, 0.594, 0.589], [4.634, 4.474, 11.397], [7.729, 11.691, 9.057], [8.89, 6.497, 3.749], [3.087, 4.456, 7.198], [5.225, 13.387, 3.619], [4.281, 1.522, 2.274], [8.512, 2.118, 2.075], [11.956, 4.705, 2.476], [5.478, 0.785, 10.0], [4.356, 12.472, 11.08], [1.435, 11.596, 13.324], [13.388, 12.133, 10.272], [12.561, 10.79, 0.212], [4.753, 7.768, 9.047], [8.993, 0.135, 9.478], [6.405, 9.864, 3.757], [3.003, 7.928, 5.835], [6.357, 6.406, 5.799], [2.318, 5.202, 11.853], [11.425, 1.893, 5.024], [9.551, 11.903, 2.265], [2.655, 5.628, 5.197], [5.868, 1.5, 6.185], [10.539, 7.872, 7.511], [3.473, 9.517, 2.333], [13.345, 2.64, 6.209], [8.913, 11.722, 5.875], [11.896, 11.385, 8.678]]}}, "structure_relaxed_by_dft": {"cubic_cell_side_angstrom": 13.654, "positions_angstrom": {"Ag": [[6.54, 12.435, 6.829], [6.71, 11.145, 11.453], [5.608, 5.331, 8.161], [2.763, 1.735, 13.454], [13.278, 3.672, 0.467], [8.078, 8.045, 6.748], [9.88, 10.32, 9.681], [4.917, 10.134, 5.758], [10.774, 3.589, 12.721], [5.625, 6.447, 13.035], [3.409, 11.838, 3.743], [13.527, 12.293, 6.239], [8.426, 7.73, 10.791], [6.62, 11.985, 2.131], [0.104, 2.821, 9.477], [7.028, 4.191, 0.739], [0.296, 8.605, 6.886], [10.393, 13.357, 13.384]], "Se": [[3.983, 12.844, 13.559], [2.607, 11.185, 6.478], [2.361, 9.786, 12.237], [1.915, 1.345, 10.949], [10.805, 7.93, 9.793], [7.591, 4.738, 4.709], [1.005, 8.201, 9.318], [12.882, 7.038, 13.489], [12.538, 10.034, 3.173], [5.497, 5.273, 2.638], [12.48, 0.327, 11.873], [7.191, 8.413, 0.604], [5.97, 10.338, 0.201], [8.061, 0.481, 12.438], [11.105, 5.72, 6.777], [13.275, 5.928, 5.948], [3.606, 2.195, 9.695], [9.458, 8.796, 13.161], [11.539, 2.086, 10.64], [12.322, 10.124, 5.554], [2.328, 4.614, 0.549], [1.94, 10.222, 9.859], [0.782, 1.464, 3.149], [1.297, 5.032, 8.836], [10.37, 0.331, 7.642], [5.847, 8.306, 11.178], [9.238, 10.943, 12.385], [6.204, 9.427, 7.966], [8.584, 9.743, 4.6], [6.564, 2.821, 8.335], [4.174, 3.583, 3.674], [1.79, 8.926, 4.051], [8.629, 5.162, 12.619], [5.141, 2.839, 13.037], [13.215, 6.488, 3.573], [3.717, 6.441, 1.343], [10.524, 2.009, 1.199], [8.983, 13.402, 4.041], [12.033, 12.251, 2.639], [0.54, 0.763, 7.496], [3.711, 1.152, 6.575], [12.869, 5.222, 12.014], [9.754, 2.428, 6.54], [8.017, 5.764, 9.039], [0.931, 12.899, 3.788], [10.001, 5.741, 1.874], [12.675, 8.901, 12.0], [0.384, 1.235, 0.777], [8.42, 4.014, 10.551], [3.953, 12.706, 7.693], [6.876, 0.569, 0.704], [4.683, 4.485, 11.483], [7.823, 11.809, 9.171], [8.945, 6.504, 3.74], [3.111, 4.584, 7.387], [5.311, 13.555, 3.779], [4.304, 1.558, 2.432], [8.402, 2.242, 2.094], [12.024, 4.673, 2.691], [5.516, 0.879, 10.269], [4.43, 12.581, 11.281], [1.357, 11.507, 13.359], [13.564, 12.188, 10.194], [12.67, 10.498, 0.019], [4.851, 7.846, 9.099], [9.18, 0.142, 9.615], [6.376, 9.901, 3.733], [3.013, 7.976, 5.876], [6.334, 6.396, 5.781], [2.207, 5.001, 11.878], [11.544, 1.903, 5.095], [9.551, 12.076, 2.231], [2.712, 5.645, 5.307], [6.063, 1.588, 6.384], [10.565, 7.948, 7.425], [3.29, 9.603, 2.412], [13.554, 2.574, 6.163], [8.937, 11.711, 5.876], [12.205, 11.411, 8.525]]}}, "run_times": ["melt and quench on the learned potential PET-MAD-S 1.6, 6 runs (97 to 104 atoms): 5,381 to 6,087 s each on 4 vCPUs (AMD EPYC).", "r²SCAN+rVV10 relaxation in VASP, 6 runs (97 to 104 atoms): 718 to 1,426 s each on 16 vCPUs (AMD EPYC, Intel Xeon).", "a step, with no result, 4 runs: 74 to 124 s each on 16 vCPUs (AMD EPYC, Intel Xeon).", "r²SCAN+rVV10 elastic constants in VASP, 6 runs (97 to 104 atoms): 1,100 to 2,127 s each on 16 vCPUs (AMD EPYC, Intel Xeon).", "HSE06 levels in VASP, 4 runs (97 to 104 atoms): 158 to 302 s each on 16 vCPUs (AMD EPYC).", "r²SCAN optical spectrum in VASP, 4 runs (97 to 104 atoms): 575 to 767 s each on 16 vCPUs (AMD EPYC, Intel Xeon)."]}